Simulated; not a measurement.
{"formula": "Cs2SnP2Se6", "space_group": "P2_1/c", "property": "a calculation that gave no result", "of": "a U for most anions' p and metals' d shells, and the gap", "method": {"name": "ACBN0, starting from the crystal as relaxed in r²SCAN+rVV10", "program": "Octopus 16.4", "in_general": "ACBN0 gives most anions' p shells and most metals' filled or filling d shells a U, from their Hartree–Fock energy, self-consistently in PBEsol without spin–orbit coupling. Its orbitals aren't orthogonalised, which can change gaps by 1 eV. A magnet starts from its ground state's order, and its orbitals' states aren't searched. On 67 crystals, four magnetic, our tests missed measured gaps by 0.5 eV on average, and by up to 2.4. Our own scripts read the gaps from them."}, "notes": ["Its times may leave out other runs that it had begun."], "structure": {"cell": {"a": 10.08, "b": 12.77, "c": 11.274, "beta": 94.26}, "sites": [["Cs", "4e", 0.1093, 0.1628, 0.1012], ["Cs", "4e", 0.3426, 0.6549, 0.8418], ["Sn", "4e", 0.2871, 0.0254, 0.7242], ["P", "4e", 0.0165, 0.0408, 0.4125], ["P", "4e", 0.4684, 0.5797, 0.4648], ["Se", "4e", -0.0038, 0.582, 0.7743], ["Se", "4e", 0.1532, 0.65, 0.1138], ["Se", "4e", 0.2073, 0.1163, 0.4279], ["Se", "4e", 0.2484, 0.564, 0.4421], ["Se", "4e", 0.4621, 0.1976, 0.91], ["Se", "4e", 0.4559, 0.0946, 0.2106]], "relaxed_in": "r²SCAN+rVV10", "starting_structure": "a measured one from the Crystallography Open Database"}, "notes_on_the_results": {"notes": ["The calculation was stopped at our limit on time or memory, which doesn't show that ACBN0 fails here."]}, "run_times": {"this_calculation": ["Octopus, PBEsol ACBN0 self-consistent DFT+U ground state, unfinished (44 atoms, 2×2×2 k-mesh, 60×66×76 real-space grid): 9.8 h on 60 vCPUs (Intel Xeon)."]}}